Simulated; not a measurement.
{"material": "amorphous SiO₂/largely crystalline HfO₂ with an oxide layer of 75% Dy and 25% La", "family": "dipole layers between amorphous silica and largely crystalline hafnia", "design": {"dopant": "La", "codopant": "Dy", "share": 75}, "added_cations_1e14_per_cm2": {"Dy": 5.44, "La": 1.81}, "method": "Learned potentials made this structure. NEP89 quenched the two films, and PET-MAD relaxed them, and then, with every mass set to 25 u, melted the middle of the stack at 5000 K, held it at 3200 K for 4.5 ps, cooled it to 1400 K in 9 ps and then to 100 K, and relaxed it. r²SCAN in our DFT code at 500 eV (PAW, Γ point, dipole correction) then relaxed it for up to 12 steps, towards 0.12 eV/Å. Atoms tagged 0 stayed where the potentials put them, and those tagged 2 moved as one body. The undoped stacks' and crystalline oxides' values were calculated beforehand in our DFT code, with the same PAW files. A threshold shift is the vacuum step of a blank, which is the same stack with a layer of HfO₂, less this stack's. The learned potential is poor for open 4f shells, so it melted Y in place of Dy, and only the DFT relaxation tells the two apart. There Dy is trivalent, with its 4f electrons held in the core, so their levels are left out of the gap.", "check_against_measurements": "This method missed its check: for six elements, differences between mean shifts were 0.32 V off, where 0.25 was allowed and predicting no change gives 0.44. That supports a large change's direction, and not its size. The other quantities are unchecked. Measured with Dy alone, in other stacks: about −0.25 V from a 1 nm cap, of which an unknown share reached the interface (Van Elshocht et al., Journal of Vacuum Science and Technology B 27, 209, 2009).", "limits": "There is no silicon channel, gate metal or fixed charge, and the layer was put at the interface by hand. The potentials have no explicit long-range electrostatics. PET-MAD's energies favour large dipoles more than r²SCAN's do, so it probably exaggerates differences between layers. The slab's free faces can set its gap. The melt's height is fixed by an assumed volume for each oxide, which the added thickness mostly repeats.", "note": "This is one small glass. Its step scatters from glass to glass by 0.6 to 1.2 V, depending on the layer, so only the mean of many is a prediction. A state's shares are as our DFT code divides it among the atoms, and another division would give other shares.", "caution": "Some of these results are doubtful; see the notes after them.", "zero_of_the_shifts": "The blank only adds HfO₂ to HfO₂, which should shift nothing, yet its vacuum step lies 0.26 ± 0.05 V from that of the stack with no layer, for an unknown cause. So the zero of these shifts is unsure by about that much, and those from the blank were mostly more negative than the measured ones.", "threshold_shift_of_all_cells_V": {"mean": -0.403, "standard_error": 0.076, "cells": 128, "mean_from_the_stack_with_no_layer": -0.138}, "r2SCAN": {"vacuum_step_hafnia_less_silica_eV": -1.414, "slab_gap_eV": 4.5, "highest_filled_state_shares": {"O": 0.94, "Si": 0.01, "Hf": 0.03, "Dy": 0.02, "La": 0.0}, "lowest_empty_state_shares": {"O": 0.4, "Si": 0.0, "Hf": 0.59, "Dy": 0.01, "La": 0.0}, "threshold_shift_V": 0.666, "largest_force_left_eV_per_angstrom": 0.982, "dopants": {"Dy": {"effective_coordination_number": 5.38, "oxygen_bond_angstrom": 2.29, "share_of_its_oxygens_on_Si": 0.32, "share_of_its_oxygens_on_Hf": 0.79}, "La": {"effective_coordination_number": 5.72, "oxygen_bond_angstrom": 2.429, "share_of_its_oxygens_on_Si": 0.54, "share_of_its_oxygens_on_Hf": 0.54}}, "Si_O_Si_bridges": 42, "oxygens_on_one_Si": 12, "O_O_bonds": 0}, "structure_from_the_learned_potentials": {"cell_angstrom": [10.5, 10.5, 29.0], "elements": "O Si Si O Si Si O O O O O O O O Si Si O Si O O Si O Si O O O O O O O O O Si Si Si Si O Si O O O O O O O O O Si Si Si O O Si O Si Si Si O O Si O Si O O O O O O O O Si O O O O Hf O Hf Hf O O Hf O O Hf O O O O O O O O O Hf O O O O Hf Hf O Hf Hf Hf O O Hf O Hf O O Hf Hf Hf O Hf O Hf Hf O Hf O O O O O O O O O O O O Hf O O Hf O O Hf Hf O O Dy Dy Dy Dy O O Dy La O O O O O O O Dy O O La O", "tags": "00111101010010011110101010000111100000111001111110000100010111100000100121211221211121122222111212121221122221222221121211111112212111122221121211111111111111111111", "positions_angstrom": [[3.792, 8.636, 7.551], [7.759, 6.128, 5.818], [9.788, 1.08, 9.33], [3.37, 10.466, 10.011], [10.433, 8.778, 8.807], [0.678, 8.257, 11.811], [2.529, 9.743, 5.622], [4.02, 4.952, 9.726], [0.84, 8.974, 7.425], [9.646, 7.387, 8.768], [9.82, 1.981, 7.954], [0.315, 0.647, 5.934], [0.664, 8.852, 10.282], [5.934, 2.507, 5.528], [5.158, 8.145, 8.292], [6.323, 3.066, 11.349], [7.217, 4.35, 11.706], [3.186, 1.188, 8.927], [6.342, 2.798, 9.758], [5.305, 6.587, 7.91], [1.932, 1.23, 14.977], [7.894, 6.068, 7.429], [8.214, 8.149, 12.464], [7.062, 10.428, 5.482], [9.142, 1.112, 13.093], [6.581, 5.103, 5.37], [7.075, 1.338, 7.68], [5.059, 8.904, 5.245], [7.426, 7.683, 5.409], [5.027, 8.418, 9.888], [1.797, 9.096, 12.637], [6.081, 0.225, 9.972], [8.562, 5.237, 11.346], [0.003, 4.905, 5.957], [1.467, 10.311, 6.707], [2.9, 5.617, 5.751], [6.392, 8.9, 7.55], [5.436, 4.038, 5.835], [4.702, 10.138, 12.163], [7.302, 7.678, 13.701], [8.577, 1.338, 10.429], [0.161, 3.307, 5.804], [8.515, 2.015, 5.631], [8.233, 6.843, 11.475], [9.809, 8.461, 12.755], [9.684, 4.596, 12.329], [2.983, 2.498, 9.895], [8.145, 0.75, 11.892], [6.091, 1.442, 8.916], [7.073, 1.446, 6.061], [10.377, 5.223, 7.556], [4.625, 1.343, 8.259], [3.629, 8.592, 5.915], [8.858, 5.04, 9.751], [6.535, 8.962, 5.911], [9.963, 1.967, 6.334], [4.356, 5.309, 8.175], [1.216, 10.258, 15.193], [9.2, 5.596, 5.236], [3.513, 3.801, 10.76], [0.62, 1.205, 10.212], [4.841, 9.883, 10.617], [9.462, 10.065, 8.801], [1.372, 5.433, 5.283], [4.016, 4.548, 5.164], [2.956, 5.472, 7.377], [5.168, 4.098, 7.451], [2.117, 0.875, 7.78], [7.726, 9.647, 11.915], [3.246, 7.139, 5.343], [9.157, 5.873, 8.409], [6.788, 1.737, 12.253], [4.289, 7.461, 23.836], [2.464, 3.569, 18.16], [0.792, 10.275, 23.791], [4.514, 7.722, 18.27], [8.354, 4.099, 15.942], [0.791, 3.655, 22.301], [4.292, 8.907, 22.314], [6.417, 6.76, 19.102], [6.043, 5.07, 21.819], [2.532, 4.82, 19.707], [7.45, 1.058, 18.68], [6.12, 9.107, 17.929], [4.29, 3.654, 22.303], [0.745, 1.181, 18.795], [0.316, 7.516, 16.416], [6.043, 10.32, 21.829], [0.79, 5.021, 23.776], [7.789, 10.275, 23.79], [7.793, 5.022, 23.776], [2.541, 5.069, 21.82], [7.777, 4.24, 20.214], [9.61, 1.701, 16.23], [0.678, 7.871, 18.451], [7.788, 2.217, 23.832], [0.073, 4.751, 17.584], [7.788, 7.462, 23.835], [4.31, 3.761, 20.24], [6.04, 6.317, 23.406], [7.853, 7.984, 18.434], [4.289, 2.215, 23.834], [0.791, 8.909, 22.316], [0.621, 2.72, 17.598], [7.639, 2.601, 17.168], [2.542, 2.54, 22.019], [9.541, 7.794, 22.024], [7.791, 8.908, 22.315], [9.54, 10.321, 21.834], [5.921, 4.909, 19.668], [6.04, 7.794, 22.023], [2.54, 10.321, 21.832], [9.54, 6.316, 23.406], [9.539, 1.074, 23.415], [2.54, 6.317, 23.406], [0.672, 9.149, 20.073], [9.646, 4.761, 19.581], [0.791, 2.217, 23.831], [6.041, 10.399, 19.556], [6.04, 1.07, 23.413], [6.02, 1.965, 16.001], [9.626, 5.838, 16.235], [9.251, 2.95, 18.577], [9.468, 9.329, 17.932], [0.771, 3.744, 20.216], [4.055, 5.965, 19.053], [0.075, 5.011, 14.698], [9.54, 2.542, 22.021], [4.295, 10.273, 23.788], [4.924, 7.17, 16.451], [4.292, 5.021, 23.776], [2.598, 8.522, 17.987], [9.291, 6.643, 18.795], [4.577, 1.074, 18.81], [1.24, 5.333, 12.991], [9.541, 5.069, 21.819], [6.039, 2.542, 22.02], [7.789, 3.656, 22.302], [2.541, 7.795, 22.024], [4.464, 9.059, 20.079], [6.406, 8.191, 15.416], [2.54, 1.072, 23.414], [7.761, 9.215, 20.131], [0.791, 7.461, 23.835], [9.407, 0.372, 19.606], [9.489, 3.041, 14.204], [5.508, 0.551, 14.143], [4.336, 2.621, 17.363], [7.987, 7.271, 16.471], [1.045, 2.196, 13.995], [9.535, 9.97, 15.782], [1.976, 0.878, 11.952], [0.878, 6.685, 11.644], [4.759, 3.311, 11.717], [3.328, 1.026, 14.173], [2.218, 1.906, 16.411], [6.159, 3.753, 18.026], [2.388, 6.5, 13.999], [7.381, 9.954, 15.265], [2.646, 8.445, 14.732], [4.73, 9.17, 14.795], [1.216, 6.301, 19.504], [2.582, 0.038, 19.499], [2.346, 4.119, 11.805]]}, "structure_after_r2SCAN": {"cell_angstrom": [10.5, 10.5, 29.0], "elements": "O Si Si O Si Si O O O O O O O O Si Si O Si O O Si O Si O O O O O O O O O Si Si Si Si O Si O O O O O O O O O Si Si Si O O Si O Si Si Si O O Si O Si O O O O O O O O Si O O O O Hf O Hf Hf O O Hf O O Hf O O O O O O O O O Hf O O O O Hf Hf O Hf Hf Hf O O Hf O Hf O O Hf Hf Hf O Hf O Hf Hf O Hf O O O O O O O O O O O O Hf O O Hf O O Hf Hf O O Dy Dy Dy Dy O O Dy La O O O O O O O Dy O O La O", "tags": "00111101010010011110101010000111100000111001111110000100010111100000100121211221211121122222111212121221122221222221121211111112212111122221121211111111111111111111", "positions_angstrom": [[3.792, 8.636, 7.551], [7.759, 6.128, 5.818], [9.837, 1.089, 9.328], [3.341, 10.407, 9.898], [10.444, 8.768, 8.822], [0.579, 8.086, 11.833], [2.529, 9.743, 5.622], [4.051, 4.941, 9.726], [0.84, 8.974, 7.425], [9.648, 7.379, 8.783], [9.82, 1.981, 7.954], [0.315, 0.647, 5.934], [0.639, 8.782, 10.333], [5.934, 2.507, 5.528], [5.158, 8.145, 8.292], [6.341, 3.117, 11.281], [7.184, 4.412, 11.715], [3.176, 1.206, 8.91], [6.382, 2.857, 9.698], [5.305, 6.587, 7.91], [1.768, 1.792, 14.741], [7.894, 6.068, 7.429], [8.117, 8.186, 12.259], [7.062, 10.428, 5.482], [9.167, 1.112, 13.066], [6.581, 5.103, 5.37], [7.075, 1.338, 7.68], [5.059, 8.904, 5.245], [7.426, 7.683, 5.409], [5.061, 8.438, 9.888], [1.747, 8.831, 12.67], [6.067, 0.287, 9.974], [8.572, 5.2, 11.243], [0.003, 4.905, 5.957], [1.467, 10.311, 6.707], [2.9, 5.617, 5.751], [6.392, 8.9, 7.55], [5.436, 4.038, 5.835], [4.548, 10.26, 12.053], [6.903, 7.863, 13.256], [8.634, 1.439, 10.391], [0.161, 3.307, 5.804], [8.515, 2.015, 5.631], [8.284, 6.809, 11.391], [9.69, 8.449, 12.736], [9.688, 4.381, 12.046], [2.992, 2.502, 9.861], [8.187, 0.8, 11.813], [6.086, 1.485, 8.897], [7.073, 1.446, 6.061], [10.377, 5.223, 7.556], [4.625, 1.343, 8.259], [3.629, 8.592, 5.915], [8.774, 4.978, 9.66], [6.535, 8.962, 5.911], [9.963, 1.967, 6.334], [4.356, 5.309, 8.175], [1.007, 10.886, 14.361], [9.2, 5.596, 5.236], [3.512, 3.78, 10.744], [0.68, 1.138, 10.196], [4.814, 9.921, 10.536], [9.489, 10.066, 8.829], [1.372, 5.433, 5.283], [4.016, 4.548, 5.164], [2.956, 5.472, 7.377], [5.168, 4.098, 7.451], [2.117, 0.875, 7.78], [7.823, 9.704, 11.655], [3.246, 7.139, 5.343], [9.157, 5.873, 8.409], [6.851, 1.805, 12.182], [4.035, 7.888, 23.236], [2.24, 4.149, 17.405], [0.538, 10.702, 23.191], [4.314, 8.146, 17.783], [8.02, 4.528, 15.58], [0.537, 4.082, 21.701], [4.038, 9.334, 21.714], [6.178, 7.184, 18.47], [5.789, 5.497, 21.22], [2.28, 5.236, 19.091], [7.198, 1.501, 18.278], [5.88, 9.544, 17.349], [4.036, 4.081, 21.704], [0.51, 1.752, 18.532], [0.16, 7.934, 15.855], [5.789, 10.747, 21.23], [0.536, 5.448, 23.176], [7.535, 10.701, 23.191], [7.539, 5.449, 23.176], [2.287, 5.496, 21.22], [7.517, 4.716, 19.615], [9.285, 2.023, 15.873], [0.403, 8.277, 17.899], [7.534, 2.644, 23.232], [-0.194, 5.124, 17.041], [7.534, 7.888, 23.235], [4.027, 4.17, 19.636], [5.786, 6.744, 22.806], [7.614, 8.466, 17.84], [4.035, 2.642, 23.234], [0.537, 9.336, 21.717], [0.384, 3.133, 17.136], [7.38, 3.018, 16.805], [2.288, 2.967, 21.419], [9.287, 8.221, 21.425], [7.537, 9.335, 21.715], [9.286, 10.748, 21.235], [5.654, 5.349, 19.104], [5.786, 8.221, 21.424], [2.286, 10.748, 21.232], [9.286, 6.742, 22.806], [9.285, 1.5, 22.816], [2.286, 6.743, 22.806], [0.424, 9.565, 19.479], [9.42, 5.201, 19.014], [0.537, 2.644, 23.231], [5.783, 10.826, 19.028], [5.786, 1.496, 22.813], [5.869, 2.325, 15.586], [9.255, 6.289, 15.806], [9.024, 3.356, 18.12], [9.244, 9.744, 17.352], [0.56, 4.168, 19.608], [3.803, 6.489, 18.693], [-0.462, 5.513, 14.232], [9.286, 2.969, 21.421], [4.041, 10.7, 23.188], [4.533, 7.49, 15.946], [4.038, 5.447, 23.177], [2.345, 8.861, 17.35], [9.026, 7.047, 18.108], [4.35, 1.5, 18.283], [1.214, 5.178, 13.051], [9.288, 5.496, 21.219], [5.785, 2.968, 21.42], [7.536, 4.083, 21.702], [2.287, 8.222, 21.424], [4.197, 9.474, 19.491], [6.029, 8.568, 14.907], [2.287, 1.498, 22.814], [7.509, 9.61, 19.562], [0.537, 7.888, 23.235], [9.175, 0.78, 19.048], [9.156, 3.404, 13.966], [5.258, 0.97, 13.893], [4.083, 2.983, 16.771], [7.674, 7.729, 15.913], [0.889, 3.182, 14.312], [9.29, 10.419, 15.045], [1.997, 0.516, 11.921], [0.763, 6.525, 11.682], [4.781, 3.262, 11.68], [3.183, 1.84, 13.96], [2.018, 1.814, 16.371], [5.83, 4.165, 17.502], [2.319, 6.331, 14.102], [7.082, 10.27, 14.669], [2.421, 8.336, 14.823], [4.338, 9.66, 14.622], [0.886, 6.689, 18.948], [2.318, 0.462, 18.82], [2.372, 4.136, 11.765]]}, "notes_on_the_results": {"known_limit": "Where our DFT code holds a lanthanide's 4f shell in the core, it uses pslibrary's PAW files with an added f projector. That projector was set by agreement with VASP, so a repeat in VASP isn't wholly independent. "}, "run_times": ["melt and quench of 2 cells with the learned potential PET-MAD, 64 runs (164 atoms): 2,496 to 7,906 s each on 4 vCPUs (AMD EPYC, Intel Xeon).", "r²SCAN relaxation in our DFT code, 128 runs (164 atoms): 144 to 1,318 s each on 16 vCPUs (AMD EPYC, Intel Xeon).", "HSE06 single point in our DFT code, 4 runs (164 atoms): 440 to 667 s each on 16 vCPUs (AMD EPYC)."]}